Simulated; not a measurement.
{"formula": "CdCr2Se3S", "space_group": "Imm2", "property": "relaxed structure and formation energy", "method": {"name": "r²SCAN", "program": "dft", "known_error": "On compounds other than oxides and halides in our tests, it missed measured formation enthalpies by 0.06 eV per atom and volumes by 1.6% on average. Its competing phases and elements may have used any of our builds. Put on one zero, their energies agreed within 0.13 meV per atom in nine of ten, but about one magnetic run in fifty ended in another state."}, "notes": ["A learned potential took the relaxation's first steps, and DFT finished it. No distortion of lower symmetry was looked for, except any that an order of spins or orbitals brings, so the crystal may be unstable against one.", "The hull is built from a list of measured and predicted phases of these elements, in the same method. Most of those were relaxed by a learned potential and then loosely by DFT, which in a few left the potential's cell as it was.", "In our tests the cohesive energies of 22 transition metals missed by 0.4 eV per atom on average, and a compound carries its elements' errors in proportion.", "A label such as Cd1 counts that element's sites, in the structure's order.", "Our list of phases has no other structure of this formula, so none was compared.", "The relaxed crystal is itself among the listed phases, one from the Materials Project.", "r²SCAN can choose the wrong magnetic order, or give one to a crystal that really has none."], "caution": "Some of these results are doubtful; see the notes after them.", "values": {"formation_energy_eV_per_atom": -0.876, "energy_above_hull_meV_per_atom": 8, "cohesive_energy_eV_per_atom": 3.53, "band_gap_eV": 0.93, "gap_is_direct": false, "least_direct_gap_eV": 1.11, "density_g_per_cm3": 5.3, "volume_Å3_per_atom": 21.74, "magnetic_order": "ferromagnetic", "kind_of_order_is_decided_in_this_method": true, "net_moment_μB_per_formula_unit": 6.0, "dimensions_of_bonding": 3, "is_polar": true, "nearest_neighbours_Å": {"Cr–S": 2.45, "Cd–S": 2.54, "Cr–Se": 2.54, "Cd–Se": 2.58}, "neighbours": {"Cd1": "2 S at 2.54 Å and 2 Se at 2.64 Å [CdS₂Se₂ tetrahedron, angles 103 to 117°]", "Cd2": "4 Se at 2.58 Å [CdSe₄ tetrahedron]", "Cr1": "1 S at 2.45 Å and 5 Se (3 at 2.54 and 2 at 2.55 Å) [CrSSe₅ octahedron, angles 82 to 98°]", "Cr2": "2 S at 2.45 Å and 4 Se (3 at 2.55 and 1 at 2.56 Å) [CrS₂Se₄ octahedron, angles 81 to 99°]", "Se1, Se2 and Se3": "3 Cr at 2.54 to 2.56 Å and 1 Cd at 2.58 to 2.64 Å", "S": "3 Cr at 2.45 Å and 1 Cd at 2.54 Å"}, "shortest_distances_of_other_pairs_Å": {"Cr–Cr": 3.66}, "lowest_mixture_of_other_formulas": [{"formula": "CdCr2Se4", "space_group": "Fd-3m", "share_of_atoms": 0.75, "formation_energy_eV_per_atom": -0.84, "structure_is_from": "the Materials Project"}, {"formula": "CdCr2S4", "space_group": "Fd-3m", "share_of_atoms": 0.25, "formation_energy_eV_per_atom": -1.015, "structure_is_from": "the Materials Project"}], "energy_above_that_mixture_meV_per_atom": 8}, "structure": {"cell": {"a": 7.564, "b": 7.534, "c": 10.679}, "sites": [["Cd", "2a", 0, 0, 0], ["Cd", "2b", 0, 0.5, 0.2262], ["Cr", "4c", 0.2515, 0, 0.3526], ["Cr", "4d", 0, 0.2572, 0.6069], ["Se", "4c", 0.2183, 0, 0.5894], ["Se", "4d", 0, 0.2232, 0.3686], ["Se", "4d", 0, 0.2738, 0.8451], ["S", "4c", 0.2853, 0, 0.1248]], "relaxed_in": "r²SCAN", "before_relaxation": {"source": "a calculated one from the Materials Project", "space_group": "Imm2", "cell": {"a": 7.577, "b": 7.621, "c": 10.748}, "sites": [["Cd", "2a", 0, 0, 0], ["Cd", "2b", 0, 0.5, 0.237], ["Cr", "4c", 0.2505, 0, 0.3593], ["Cr", "4d", 0, 0.2587, 0.614], ["Se", "4c", 0.2166, 0, 0.5963], ["Se", "4d", 0, 0.2208, 0.3778], ["Se", "4d", 0, 0.2781, 0.8502], ["S", "4c", 0.2856, 0, 0.1321]]}}, "notes_on_the_results": {"notes": ["Through its 2 Se and 2 S, Cd1 shares corners with 12 Cr. Through its 4 Se, Cd2 shares corners with 12 Cr. Through its 5 Se and 1 S, Cr1 shares edges with 6 Cr, and corners with 6 Cd. Through its 4 Se and 2 S, Cr2 shares edges with 6 Cr, and corners with 6 Cd.", "The formation energy is relative to hcp Cd, antiferromagnetic bcc Cr, trigonal Se and orthorhombic S₈.", "The band gap is indirect, from Γ to the zone-boundary point k = (0, 0, 1). Both edges of the gap belong to the majority spin. The least direct gap within one spin lies at Γ. Here k is in the reciprocal axes of the conventional cell.", "Without a U, the gap in r²SCAN of a compound with moments on an open d shell can be several times too narrow."]}, "run_times": {"relaxation_and_ground_state": ["r²SCAN single point, 6 runs (14 atoms): from 19 s (48 k-points, light settings) to 48 s (48 k-points, spin-polarised, light settings) on 4 vCPUs (Intel Xeon), summing to 3.6 min.", "r²SCAN single point, 12 runs (spin-polarised): from 16 s (28 atoms, 24 k-points, light settings) to 38 s (28 atoms, 64 k-points) on 16 vCPUs (Intel Xeon), summing to 5.2 min.", "r²SCAN relaxation, 2 runs (spin-polarised, 5 steps): 35 s (28 atoms, 18 k-points) and 39 s (14 atoms, 72 k-points) on 16 vCPUs (Intel Xeon).", "r²SCAN single point with band energies, 3 runs (14 atoms, 128 k-points, spin-polarised): from 24 s (bands at 7 k-points) to 67 s (bands at 92 k-points) on 16 vCPUs (Intel Xeon), summing to 2.1 min.", "Together these used 2.5 vCPU-hours."]}}